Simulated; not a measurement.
{"film": "amorphous SiO₂ of ordinary density, built by bond switching", "gas": "H₂O", "bond": "Si–O", "reaction": "Si–O + H₂O → Si–OH + H–O", "method": "Plane-wave PAW DFT in VASP 6.6.1, at Γ, in fixed periodic cells with one molecule and no spin. The learned potential PET-MAD, with D3(BJ), proposed paths from each bond's roomiest sides, chose the bonds that DFT repeats, and chose the optimiser's steps. r²SCAN+rVV10 converged every minimum and saddle on its own forces at 400 eV, and relaxed down both sides of each saddle. Vibrations, and the energies that an outcome or a doubt quotes, are also at those settings. The other energies are single points at those structures, at 600 eV and with harder PAW datasets for most non-metals, in r²SCAN+rVV10, r²SCAN, rev-vdW-DF2 and PBE0-D3(BJ), of which the last three may prefer other structures. The top and the products were also tried as a triplet and with opposed spins, in r²SCAN+rVV10.", "cells": "The film is modelled by 5 periodic cells, with no surface, which were chosen from 12 for a low energy and a wide gap. Each was built from chosen groups, with no dangling bond, by Wooten, Winer and Weaire's bond switching on our own rough springs, at a chosen 2.2 g/cm³, so its chemistry is assumed, and a deposited film has more defects. The learned potential PET-MAD-S 1.6 then relaxed each, with or without a brief anneal, and kept whichever of 50 or more local disturbances lowered it, and r²SCAN+rVV10 relaxed it to zero stress. This record uses 3 of them, with their atoms relaxed again in VASP.", "atoms_in_a_cell": {"Si": 36, "O": 72}, "check_against_measurements": "These reactions missed our check against the literature, which is thin, and covers only H₂O and H₂ at Si–O, Ge–O, Si–Si and Si–N. With zero-point energies, r²SCAN+rVV10's lowest energies of reaction were 0.5 to 1.6 eV under four measured enthalpies, in silica, a sodium silicate and amorphous silicon, with one sign right. That mean error of 1.1 eV, or 530% of their size, misses both our first mark of 35% and the looser 0.3 eV that replaced it. Looking afterwards, we found each measured value between our lowest and typical ones, so these quickly made cells' most strained bonds are probably weaker than those that such measurements see. Only two of three measured orders were right, as H₂ came out harder to free from silicon than from its nitride. Two barriers met their mark of 25% on average, which says little: H₂'s release from silicon was 36% too high, and SiO₂'s typical barrier for H₂O matched a value that a model only extrapolates from the growth of cracks.", "known_errors": "In 14 such reactions of small molecules, all four functionals put the top too low against CCSD(T), by 0.16 to 0.23 eV on average (12 to 18%). So their agreement doesn't bound the error, and a rate may be 10³ to 10⁴ times too high at 25 °C, though tunnelling would raise the true one. Their energies of reaction were 0.03 to 0.05 eV off (4 to 8%). At 26 bonds in films, none of them a sulphide or selenide, our second DFT code agreed in r²SCAN+rVV10 to about 0.01 eV (1 to 2%). So did a 2×2×2 mesh, but for In₂O₃ and silicon's Si–Si, where it was 0.05 to 0.08 eV higher (3 to 13%). The search can miss the molecule's lowest pose near a bond, which leaves a barrier too low. The rest is by the learned potential. In a cell twice as wide, tops moved by 0.05 eV on average (3%) and products by 0.08 eV (13%), mostly down. The choice of random bonds leaves a typical value unsure by about 0.2 eV (11% of a top, and 27% of an energy of reaction), and a lowest value depends on these cells' few most strained bonds. In eight cases of silicon's compounds with no metal, a search with twice the effort moved no lowest or median top or energy of reaction by over 0.07 eV (7% of their mean size).", "definitions": "The molecule H–Y splits across one of the film's bonds M–X, to give M–Y and X–H. Here M is Si, X is O, and Y is the molecule's O. Energies over the free gas include the strain of making room in a cell of fixed volume, which a surface would spare, and which can outweigh the bonds' own energies in a dense film or for a large molecule. The molecule reacts alone, inside the film. A second molecule, a surface, a charge or a radical can lower the barrier greatly. Other reactions, as where H goes to an atom that isn't bonded to M, weren't searched, and may be easier or end lower. These products too may lie lower once they have moved further apart. The top is the path's highest saddle, and the barrier counts from the lowest minimum found before it, which is usually the intact molecule near the bond or bound to M. Its way through the film to that minimum isn't included, and may be the slower step. The potential also proposed other forms of the molecule and of the products near the path's two ends, and the ways between those and the path weren't followed. The energy of reaction is that of the products' lowest form found. Where the film relaxed lower once the gas was taken away, energies count from that. Rates are for one bond, by harmonic transition-state theory, with no tunnelling or back reaction. Only the molecule, M, X and X's own H vibrate, none more softly than 60 cm⁻¹. A prefactor goes with the barrier as given, and so holds the zero-point term. The rate at 1 bar is the rate once there times the chance that a molecule is there, in equilibrium with an ideal gas, and free energies have each gas at 1 bar. The film needn't last at these temperatures.", "search": "The cells have 432 such bonds. The potential searched 24 at random, and 24 more whose tops or products were their cell's lowest in a quicker look at the rest. At the random ones it found a saddle at 24. Those counts aren't DFT's. At each bond with a barrier the potential then tried eight more poses of the intact molecule, and any in which the film had moved far or settled was passed over. DFT relaxed the lowest if it looked likely to add at least 0.08 eV and a tenth to the barrier, beyond any lasting change of the film at the path's start. ", "summary_eV": {"the lowest top over the free gas": {"r²SCAN+rVV10": 0.28, "r²SCAN": 0.48, "rev-vdW-DF2": 0.33, "PBE0-D3(BJ)": 0.38, "note": "M and X stay bonded."}, "the barrier at the bond with the lowest top": {"r²SCAN+rVV10": 0.89, "r²SCAN": 0.89, "rev-vdW-DF2": 0.84, "PBE0-D3(BJ)": 0.91, "note": "M and X stay bonded."}, "the lowest energy of reaction": {"r²SCAN+rVV10": -0.96, "r²SCAN": -0.78, "rev-vdW-DF2": -0.74, "PBE0-D3(BJ)": -0.88}, "a typical top over the free gas": {"r²SCAN+rVV10": 1.53, "r²SCAN": 1.75, "rev-vdW-DF2": 1.49, "PBE0-D3(BJ)": 1.66, "note": "It's over 3 bonds. M and X stay bonded at 1 of them. A doubt at one of them: The path's own end is only 0.12 eV under its top, so the way on to the products' lowest form may pass higher."}, "a typical barrier": {"r²SCAN+rVV10": 1.99, "r²SCAN": 2.01, "rev-vdW-DF2": 1.84, "PBE0-D3(BJ)": 2.02, "note": "It's over 3 bonds. M and X stay bonded at 1 of them. A doubt at one of them: The path's own end is only 0.12 eV under its top, so the way on to the products' lowest form may pass higher."}, "a typical energy of reaction": {"r²SCAN+rVV10": 0.4, "r²SCAN": 0.61, "rev-vdW-DF2": 0.45, "PBE0-D3(BJ)": 0.52, "note": "It's over 3 bonds. M and X stay bonded at 1 of them."}}, "methods_agree_on": {"the sign of the lowest energy of reaction": true, "the sign of a typical energy of reaction": true, "the order of the bonds' tops": true, "the order of their energies of reaction": true}, "bonds": [{"cell": 1, "atoms_M_and_X": [14, 54], "chosen_for": "being typical", "outcome": "The path has one saddle.", "over_the_free_gas_and_the_bare_film_eV": {"before the top": {"r²SCAN+rVV10": -0.55, "r²SCAN": -0.35, "rev-vdW-DF2": -0.42, "PBE0-D3(BJ)": -0.44}, "top": {"r²SCAN+rVV10": 1.53, "r²SCAN": 1.74, "rev-vdW-DF2": 1.5, "PBE0-D3(BJ)": 1.68}, "products": {"r²SCAN+rVV10": 0.36, "r²SCAN": 0.56, "rev-vdW-DF2": 0.47, "PBE0-D3(BJ)": 0.45}}, "barrier_eV": {"r²SCAN+rVV10": 2.08, "r²SCAN": 2.1, "rev-vdW-DF2": 1.92, "PBE0-D3(BJ)": 2.12}, "r²SCAN+rVV10": {"zero-point_energies_to_add_eV": {"before the top": 0.09, "top": 0.03, "products": 0.1}, "top's_imaginary_wavenumber_with_the_rest_of_the_film_held_per_cm": 468, "bare_film": {"M's_neighbours_Å": "O 1.60, O 1.61, O 1.62, O 1.64", "X's_neighbours_Å": "Si 1.60, Si 1.60", "angles_at_X_from_M_degrees": [156], "distances_Å": {"M–X": 1.6}, "Bader_charges": {"M": 3.27, "X": -1.63}, "gap_at_Γ_eV": {"r²SCAN+rVV10": 6.32, "PBE0-D3(BJ)": 8.32}}, "before the top": {"distances_Å": {"M–X": 1.6, "M–Y": 3.51, "Y–H": 0.97, "X–H": 3.84}, "Bader_charges": {"M": 3.27, "X": -1.63, "Y": -1.27, "H": 0.63}, "Y's_neighbours_Å": "H 0.97, H 0.97", "gap_at_Γ_eV": {"r²SCAN+rVV10": 5.64, "PBE0-D3(BJ)": 7.71}}, "top": {"distances_Å": {"M–X": 1.9, "M–Y": 1.81, "Y–H": 1.43, "X–H": 1.07}, "Bader_charges": {"M": 3.25, "X": -1.52, "Y": -1.39, "H": 0.66}, "gap_at_Γ_eV": {"r²SCAN+rVV10": 5.92, "PBE0-D3(BJ)": 7.92}}, "products": {"distances_Å": {"M–X": 2.84, "M–Y": 1.65, "Y–H": 3.37, "X–H": 0.96}, "Bader_charges": {"M": 3.26, "X": -1.44, "Y": -1.45, "H": 0.65}, "Y's_neighbours_Å": "H 0.97, Si 1.65", "gap_at_Γ_eV": {"r²SCAN+rVV10": 6.16, "PBE0-D3(BJ)": 8.17}}, "atoms_about_M_at_the_top_Å": "Si(M) 0.00 0.00 0.00; O -1.58 -0.01 -0.40; O 0.43 -1.45 0.66; O 0.06 0.99 1.38; O(Y) 0.45 -0.67 -1.62; O(X) 0.80 1.44 -0.95; H(H) 0.69 0.73 -1.75; H 1.09 -1.39 -1.62; Si 0.35 -1.95 2.17; Si -2.50 -1.09 -1.20; Si 2.40 1.82 -1.22; O 3.29 0.70 -0.46; O 2.46 1.76 -2.83; O 2.86 3.28 -0.75; O 1.15 0.43 -4.61", "rates": {"25 °C": {"log10_prefactor_per_s": 12.9, "log10_rate_once_there_per_s": -22.3, "log10_rate_at_1_bar_per_s": -22.3, "its_range_over_the_methods": [-24.9, -20.9], "free_energy_of_reaction_eV": 0.9}, "400 °C": {"log10_prefactor_per_s": 12.1, "log10_rate_once_there_per_s": -3.5, "log10_rate_at_1_bar_per_s": -6.8, "its_range_over_the_methods": [-8.5, -6.7], "free_energy_of_reaction_eV": 1.49}, "900 °C": {"log10_prefactor_per_s": 11.8, "log10_rate_once_there_per_s": 2.9, "log10_rate_at_1_bar_per_s": -1.8, "its_range_over_the_methods": [-2.7, -1.7], "free_energy_of_reaction_eV": 2.23}}}}, {"cell": 2, "atoms_M_and_X": [20, 54], "chosen_for": "low products", "outcome": "The path has one saddle. The barrier counts from another minimum of the molecule's, which lies 0.06 eV under the path's start.", "over_the_free_gas_and_the_bare_film_eV": {"before the top": {"r²SCAN+rVV10": -0.39, "r²SCAN": -0.23, "rev-vdW-DF2": -0.33, "PBE0-D3(BJ)": -0.34}, "top": {"r²SCAN+rVV10": 0.69, "r²SCAN": 0.88, "rev-vdW-DF2": 0.77, "PBE0-D3(BJ)": 0.78}, "products": {"r²SCAN+rVV10": -0.96, "r²SCAN": -0.78, "rev-vdW-DF2": -0.74, "PBE0-D3(BJ)": -0.88}}, "barrier_eV": {"r²SCAN+rVV10": 1.08, "r²SCAN": 1.11, "rev-vdW-DF2": 1.1, "PBE0-D3(BJ)": 1.12}, "r²SCAN+rVV10": {"zero-point_energies_to_add_eV": {"before the top": 0.05, "top": 0.0, "products": 0.1}, "top's_imaginary_wavenumber_with_the_rest_of_the_film_held_per_cm": 708, "bare_film": {"M's_neighbours_Å": "O 1.60, O 1.61, O 1.62, O 1.64", "X's_neighbours_Å": "Si 1.63, Si 1.64", "angles_at_X_from_M_degrees": [143], "distances_Å": {"M–X": 1.64}, "Bader_charges": {"M": 3.26, "X": -1.63}, "gap_at_Γ_eV": {"r²SCAN+rVV10": 6.28, "PBE0-D3(BJ)": 8.31}}, "before the top": {"distances_Å": {"M–X": 1.64, "M–Y": 4.21, "Y–H": 0.97, "X–H": 4.69}, "Bader_charges": {"M": 3.25, "X": -1.63, "Y": -1.22, "H": 0.61}, "Y's_neighbours_Å": "H 0.97, H 0.97", "gap_at_Γ_eV": {"r²SCAN+rVV10": 5.39, "PBE0-D3(BJ)": 7.53}}, "top": {"distances_Å": {"M–X": 2.09, "M–Y": 1.81, "Y–H": 1.2, "X–H": 1.21}, "Bader_charges": {"M": 3.23, "X": -1.54, "Y": -1.38, "H": 0.65}, "gap_at_Γ_eV": {"r²SCAN+rVV10": 5.99, "PBE0-D3(BJ)": 8.0}}, "products": {"distances_Å": {"M–X": 3.43, "M–Y": 1.61, "Y–H": 3.26, "X–H": 0.97}, "Bader_charges": {"M": 3.25, "X": -1.46, "Y": -1.48, "H": 0.66}, "Y's_neighbours_Å": "H 0.98, Si 1.61", "gap_at_Γ_eV": {"r²SCAN+rVV10": 5.97, "PBE0-D3(BJ)": 8.04}}, "atoms_about_M_at_the_top_Å": "Si(M) 0.00 0.00 0.00; O 0.15 -1.02 -1.26; O 1.46 0.73 0.05; O -0.10 -1.13 1.19; O(Y) -0.90 1.25 0.95; H(H) -1.62 1.29 -0.01; O(X) -1.64 0.70 -1.07; H -1.36 0.85 1.71; Si -1.49 -1.87 1.49; Si 1.63 2.30 0.45; O 0.42 2.98 -0.36; O -2.44 -0.68 2.06; Si -2.86 0.32 -2.08; O -2.93 -1.24 -2.47; O -4.27 0.70 -1.39; O -2.76 1.07 -3.50", "rates": {"25 °C": {"log10_prefactor_per_s": 11.9, "log10_rate_once_there_per_s": -6.4, "log10_rate_at_1_bar_per_s": -6.8, "its_range_over_the_methods": [-9.9, -6.8], "free_energy_of_reaction_eV": -0.41}, "400 °C": {"log10_prefactor_per_s": 11.0, "log10_rate_once_there_per_s": 2.8, "log10_rate_at_1_bar_per_s": -0.4, "its_range_over_the_methods": [-1.8, -0.4], "free_energy_of_reaction_eV": 0.19}, "900 °C": {"log10_prefactor_per_s": 10.6, "log10_rate_once_there_per_s": 5.9, "log10_rate_at_1_bar_per_s": 1.9, "its_range_over_the_methods": [1.1, 1.9], "free_energy_of_reaction_eV": 0.95}}}}, {"cell": 2, "atoms_M_and_X": [27, 59], "chosen_for": "a low top", "outcome": "The path has one saddle. M and X stay bonded in the products.", "over_the_free_gas_and_the_bare_film_eV": {"before the top": {"r²SCAN+rVV10": -0.61, "r²SCAN": -0.41, "rev-vdW-DF2": -0.51, "PBE0-D3(BJ)": -0.53}, "top": {"r²SCAN+rVV10": 0.28, "r²SCAN": 0.48, "rev-vdW-DF2": 0.33, "PBE0-D3(BJ)": 0.38}, "products": {"r²SCAN+rVV10": -0.08, "r²SCAN": 0.14, "rev-vdW-DF2": -0.03, "PBE0-D3(BJ)": 0.03}}, "barrier_eV": {"r²SCAN+rVV10": 0.89, "r²SCAN": 0.89, "rev-vdW-DF2": 0.84, "PBE0-D3(BJ)": 0.91}, "r²SCAN+rVV10": {"zero-point_energies_to_add_eV": {"before the top": 0.12, "top": 0.0, "products": 0.13}, "top's_imaginary_wavenumber_with_the_rest_of_the_film_held_per_cm": 988, "bare_film": {"M's_neighbours_Å": "O 1.61, O 1.62, O 1.62, O 1.64", "X's_neighbours_Å": "Si 1.62, Si 1.64", "angles_at_X_from_M_degrees": [122], "distances_Å": {"M–X": 1.62}, "Bader_charges": {"M": 3.26, "X": -1.61}, "gap_at_Γ_eV": {"r²SCAN+rVV10": 6.28, "PBE0-D3(BJ)": 8.31}}, "before the top": {"distances_Å": {"M–X": 1.65, "M–Y": 2.03, "Y–H": 0.98, "X–H": 2.13}, "Bader_charges": {"M": 3.27, "X": -1.61, "Y": -1.35, "H": 0.67}, "Y's_neighbours_Å": "H 0.98, H 0.98, Si 2.03", "gap_at_Γ_eV": {"r²SCAN+rVV10": 5.97, "PBE0-D3(BJ)": 8.02}}, "top": {"distances_Å": {"M–X": 1.79, "M–Y": 1.79, "Y–H": 1.32, "X–H": 1.13}, "Bader_charges": {"M": 3.27, "X": -1.56, "Y": -1.41, "H": 0.68}, "gap_at_Γ_eV": {"r²SCAN+rVV10": 6.01, "PBE0-D3(BJ)": 8.06}}, "products": {"distances_Å": {"M–X": 1.85, "M–Y": 1.68, "Y–H": 2.07, "X–H": 0.99}, "Bader_charges": {"M": 3.26, "X": -1.54, "Y": -1.45, "H": 0.71}, "Y's_neighbours_Å": "H 0.97, Si 1.68", "gap_at_Γ_eV": {"r²SCAN+rVV10": 5.62, "PBE0-D3(BJ)": 7.68}}, "atoms_about_M_at_the_top_Å": "Si(M) 0.00 0.00 0.00; O 0.11 1.48 -0.73; O -0.24 0.08 1.64; O -1.62 -0.34 -0.36; O(Y) 1.77 -0.25 0.01; O(X) 0.32 -1.50 -0.94; H(H) 1.40 -1.32 -0.67; H 2.30 -0.09 0.80; Si -2.88 0.63 -0.26; Si -0.67 -2.27 -2.01; O 2.05 0.76 2.55; O -1.45 -1.18 -2.94; O -1.61 -3.31 -1.24; O 2.97 -2.14 -2.11; O 0.34 -3.06 -3.01; O 2.19 -4.08 -0.53", "rates": {"25 °C": {"log10_prefactor_per_s": 14.8, "log10_rate_once_there_per_s": -0.3, "log10_rate_at_1_bar_per_s": -0.3, "its_range_over_the_methods": [-3.0, -0.3], "free_energy_of_reaction_eV": 0.5}, "400 °C": {"log10_prefactor_per_s": 13.7, "log10_rate_once_there_per_s": 7.0, "log10_rate_at_1_bar_per_s": 2.8, "its_range_over_the_methods": [1.3, 2.8], "free_energy_of_reaction_eV": 1.13}, "900 °C": {"log10_prefactor_per_s": 13.4, "log10_rate_once_there_per_s": 9.6, "log10_rate_at_1_bar_per_s": 3.8, "its_range_over_the_methods": [3.0, 3.8], "free_energy_of_reaction_eV": 1.93}}}}, {"cell": 2, "atoms_M_and_X": [30, 107], "chosen_for": "being typical", "outcome": "The path has one saddle. The barrier counts from another minimum of the molecule's, which lies 0.03 eV under the path's start. With the rest of the film held, the reacting atoms have no unstable vibration at the top, so their softest stands in for it, and any rate is rougher. The products' lowest form is 0.12 eV under the path's own end.", "over_the_free_gas_and_the_bare_film_eV": {"before the top": {"r²SCAN+rVV10": -0.43, "r²SCAN": -0.21, "rev-vdW-DF2": -0.28, "PBE0-D3(BJ)": -0.3}, "top": {"r²SCAN+rVV10": 1.57, "r²SCAN": 1.79, "rev-vdW-DF2": 1.56, "PBE0-D3(BJ)": 1.69}, "products": {"r²SCAN+rVV10": 0.49, "r²SCAN": 0.7, "rev-vdW-DF2": 0.49, "PBE0-D3(BJ)": 0.63}}, "barrier_eV": {"r²SCAN+rVV10": 1.99, "r²SCAN": 2.0, "rev-vdW-DF2": 1.83, "PBE0-D3(BJ)": 1.99}, "r²SCAN+rVV10": {"zero-point_energies_to_add_eV": {"before the top": 0.09, "top": 0.05, "products": 0.14}, "bare_film": {"M's_neighbours_Å": "O 1.60, O 1.61, O 1.61, O 1.62", "X's_neighbours_Å": "Si 1.62, Si 1.62", "angles_at_X_from_M_degrees": [157], "distances_Å": {"M–X": 1.62}, "Bader_charges": {"M": 3.27, "X": -1.65}, "gap_at_Γ_eV": {"r²SCAN+rVV10": 6.28, "PBE0-D3(BJ)": 8.31}}, "before the top": {"distances_Å": {"M–X": 1.62, "M–Y": 3.44, "Y–H": 0.97, "X–H": 4.19}, "Bader_charges": {"M": 3.27, "X": -1.65, "Y": -1.25, "H": 0.62}, "Y's_neighbours_Å": "H 0.97, H 0.97", "gap_at_Γ_eV": {"r²SCAN+rVV10": 5.65, "PBE0-D3(BJ)": 7.75}}, "top": {"distances_Å": {"M–X": 1.9, "M–Y": 1.77, "Y–H": 1.51, "X–H": 1.03}, "Bader_charges": {"M": 3.27, "X": -1.55, "Y": -1.42, "H": 0.68}, "gap_at_Γ_eV": {"r²SCAN+rVV10": 5.6, "PBE0-D3(BJ)": 7.63}}, "products": {"distances_Å": {"M–X": 2.93, "M–Y": 1.63, "Y–H": 3.28, "X–H": 0.97}, "Bader_charges": {"M": 3.27, "X": -1.46, "Y": -1.49, "H": 0.65}, "Y's_neighbours_Å": "H 0.98, Si 1.63", "gap_at_Γ_eV": {"r²SCAN+rVV10": 6.12, "PBE0-D3(BJ)": 8.17}}, "atoms_about_M_at_the_top_Å": "Si(M) 0.00 0.00 0.00; O -0.65 -1.47 -0.22; O 1.42 0.19 -0.81; O 0.59 -0.34 1.52; O(Y) -1.00 0.76 -1.25; O(X) -0.59 1.64 0.75; H(H) -0.95 1.84 -0.19; H -0.62 0.80 -2.14; Si 2.29 1.52 -0.92; Si -1.07 -2.31 -1.52; O 1.33 2.79 -1.18; Si -1.30 2.33 2.10; O -3.45 1.59 0.12; O -2.11 1.24 2.94; O -0.19 3.01 3.01; O -2.31 3.55 -1.17; O -2.31 3.43 1.51; Si -3.16 3.18 0.15", "rates": {"25 °C": {"log10_prefactor_per_s": 12.4, "log10_rate_once_there_per_s": -21.3, "log10_rate_at_1_bar_per_s": -22.4, "its_range_over_the_methods": [-26.2, -22.2], "free_energy_of_reaction_eV": 1.08}, "400 °C": {"log10_prefactor_per_s": 11.8, "log10_rate_once_there_per_s": -3.1, "log10_rate_at_1_bar_per_s": -7.5, "its_range_over_the_methods": [-9.2, -7.4], "free_energy_of_reaction_eV": 1.71}, "900 °C": {"log10_prefactor_per_s": 11.6, "log10_rate_once_there_per_s": 3.0, "log10_rate_at_1_bar_per_s": -2.2, "its_range_over_the_methods": [-3.2, -2.2], "free_energy_of_reaction_eV": 2.52}}}}, {"cell": 3, "atoms_M_and_X": [6, 45], "chosen_for": "a low top", "outcome": "The path has one saddle.", "over_the_free_gas_and_the_bare_film_eV": {"before the top": {"r²SCAN+rVV10": -0.31, "r²SCAN": -0.11, "rev-vdW-DF2": -0.18, "PBE0-D3(BJ)": -0.22}, "top": {"r²SCAN+rVV10": 0.34, "r²SCAN": 0.53, "rev-vdW-DF2": 0.44, "PBE0-D3(BJ)": 0.44}, "products": {"r²SCAN+rVV10": -0.47, "r²SCAN": -0.28, "rev-vdW-DF2": -0.31, "PBE0-D3(BJ)": -0.38}}, "barrier_eV": {"r²SCAN+rVV10": 0.65, "r²SCAN": 0.64, "rev-vdW-DF2": 0.62, "PBE0-D3(BJ)": 0.66}, "r²SCAN+rVV10": {"zero-point_energies_to_add_eV": {"before the top": 0.13, "top": 0.01, "products": 0.11}, "top's_imaginary_wavenumber_with_the_rest_of_the_film_held_per_cm": 857, "bare_film": {"M's_neighbours_Å": "O 1.61, O 1.61, O 1.63, O 1.63", "X's_neighbours_Å": "Si 1.63, Si 1.63", "angles_at_X_from_M_degrees": [130], "distances_Å": {"M–X": 1.63}, "Bader_charges": {"M": 3.26, "X": -1.62}, "gap_at_Γ_eV": {"r²SCAN+rVV10": 6.28, "PBE0-D3(BJ)": 8.31}}, "before the top": {"distances_Å": {"M–X": 1.67, "M–Y": 1.99, "Y–H": 0.98, "X–H": 2.25}, "Bader_charges": {"M": 3.28, "X": -1.62, "Y": -1.34, "H": 0.67}, "Y's_neighbours_Å": "H 0.97, H 0.98, Si 1.99", "gap_at_Γ_eV": {"r²SCAN+rVV10": 5.85, "PBE0-D3(BJ)": 7.89}}, "top": {"distances_Å": {"M–X": 1.98, "M–Y": 1.73, "Y–H": 1.12, "X–H": 1.32}, "Bader_charges": {"M": 3.27, "X": -1.55, "Y": -1.43, "H": 0.67}, "gap_at_Γ_eV": {"r²SCAN+rVV10": 6.1, "PBE0-D3(BJ)": 8.12}}, "products": {"distances_Å": {"M–X": 2.75, "M–Y": 1.63, "Y–H": 1.75, "X–H": 0.98}, "Bader_charges": {"M": 3.26, "X": -1.5, "Y": -1.48, "H": 0.69}, "Y's_neighbours_Å": "H 0.97, Si 1.63", "gap_at_Γ_eV": {"r²SCAN+rVV10": 6.25, "PBE0-D3(BJ)": 8.3}}, "atoms_about_M_at_the_top_Å": "Si(M) 0.00 0.00 0.00; O -1.10 -0.83 -0.86; O 0.53 -0.78 1.33; O -0.98 1.18 0.65; O(Y) 1.02 1.21 -0.69; O(X) 1.40 -0.89 -1.09; H(H) 1.69 0.40 -1.09; H 1.23 2.08 -0.29; Si 1.53 -1.88 -2.35; O 0.35 -1.75 -3.47; O 1.52 -3.43 -1.85; O 2.07 3.64 -0.24; O 3.73 1.87 -1.34; O 2.93 -1.54 -3.07", "rates": {"25 °C": {"log10_prefactor_per_s": 14.7, "log10_rate_once_there_per_s": 3.7, "log10_rate_at_1_bar_per_s": -0.7, "its_range_over_the_methods": [-4.0, -0.7], "free_energy_of_reaction_eV": 0.09}, "400 °C": {"log10_prefactor_per_s": 13.6, "log10_rate_once_there_per_s": 8.8, "log10_rate_at_1_bar_per_s": 2.3, "its_range_over_the_methods": [0.8, 2.3], "free_energy_of_reaction_eV": 0.7}, "900 °C": {"log10_prefactor_per_s": 13.3, "log10_rate_once_there_per_s": 10.5, "log10_rate_at_1_bar_per_s": 3.5, "its_range_over_the_methods": [2.7, 3.5], "free_energy_of_reaction_eV": 1.48}}}}, {"cell": 3, "atoms_M_and_X": [29, 53], "chosen_for": "being typical", "outcome": "The path has 2 saddles. The barrier counts from another minimum of the molecule's, which lies 0.04 eV under the path's start. With the rest of the film held, the reacting atoms have no unstable vibration at the top, so their softest stands in for it, and any rate is rougher. The products' lowest form is 1.06 eV under the path's own end. M and X stay bonded in the products.", "over_the_free_gas_and_the_bare_film_eV": {"before the top": {"r²SCAN+rVV10": -0.41, "r²SCAN": -0.23, "rev-vdW-DF2": -0.34, "PBE0-D3(BJ)": -0.34}, "top": {"r²SCAN+rVV10": 1.5, "r²SCAN": 1.72, "rev-vdW-DF2": 1.42, "PBE0-D3(BJ)": 1.63}, "products": {"r²SCAN+rVV10": 0.36, "r²SCAN": 0.58, "rev-vdW-DF2": 0.4, "PBE0-D3(BJ)": 0.48}}, "barrier_eV": {"r²SCAN+rVV10": 1.91, "r²SCAN": 1.95, "rev-vdW-DF2": 1.77, "PBE0-D3(BJ)": 1.96}, "r²SCAN+rVV10": {"zero-point_energies_to_add_eV": {"before the top": 0.06, "top": 0.08, "products": 0.13}, "each_step's_start,_saddle_and_end_over_the_path's_start,_at_the_search's_settings,_eV": [[0.0, 1.78, 1.75], [1.75, 1.86, 1.74]], "bare_film": {"M's_neighbours_Å": "O 1.60, O 1.60, O 1.61, O 1.62", "X's_neighbours_Å": "Si 1.60, Si 1.61", "angles_at_X_from_M_degrees": [166], "distances_Å": {"M–X": 1.61}, "Bader_charges": {"M": 3.28, "X": -1.64}, "gap_at_Γ_eV": {"r²SCAN+rVV10": 6.28, "PBE0-D3(BJ)": 8.31}}, "before the top": {"distances_Å": {"M–X": 1.6, "M–Y": 5.0, "Y–H": 0.97, "X–H": 4.05}, "Bader_charges": {"M": 3.28, "X": -1.64, "Y": -1.23, "H": 0.63}, "Y's_neighbours_Å": "H 0.97, H 0.97", "gap_at_Γ_eV": {"r²SCAN+rVV10": 5.52, "PBE0-D3(BJ)": 7.66}}, "top": {"distances_Å": {"M–X": 2.18, "M–Y": 1.7, "Y–H": 1.66, "X–H": 0.99}, "Bader_charges": {"M": 3.24, "X": -1.5, "Y": -1.41, "H": 0.68}, "gap_at_Γ_eV": {"r²SCAN+rVV10": 5.84, "PBE0-D3(BJ)": 7.9}}, "products": {"distances_Å": {"M–X": 1.94, "M–Y": 1.75, "Y–H": 3.06, "X–H": 0.97}, "Bader_charges": {"M": 3.28, "X": -1.47, "Y": -1.48, "H": 0.66}, "Y's_neighbours_Å": "H 0.97, Si 1.75, Si 1.84", "other_bonds_changed": {"made": {"Si–O(Y)": 1}}, "gap_at_Γ_eV": {"r²SCAN+rVV10": 6.02, "PBE0-D3(BJ)": 8.06}}, "atoms_about_M_at_the_top_Å": "Si(M) 0.00 0.00 0.00; O 1.43 0.63 0.49; O -0.98 1.27 0.37; O -0.86 -1.10 0.89; O(Y) 0.63 -1.17 -1.06; O(X) -0.04 0.83 -2.01; H(H) 0.49 0.01 -2.22; H 0.08 -1.93 -1.30; Si -1.89 -2.23 0.39; Si 2.84 0.76 -0.27; O 2.70 0.63 -1.88; O -2.10 -2.30 -1.25; Si -0.16 1.86 -3.26; O -1.67 2.44 -3.16; O 0.86 3.11 -3.20; O 0.22 1.03 -4.58", "rates": {"25 °C": {"log10_prefactor_per_s": 10.9, "log10_rate_once_there_per_s": -21.3, "log10_rate_at_1_bar_per_s": -21.8, "its_range_over_the_methods": [-25.3, -20.4], "free_energy_of_reaction_eV": 0.95}, "400 °C": {"log10_prefactor_per_s": 10.7, "log10_rate_once_there_per_s": -3.6, "log10_rate_at_1_bar_per_s": -7.0, "its_range_over_the_methods": [-8.6, -6.5], "free_energy_of_reaction_eV": 1.58}, "900 °C": {"log10_prefactor_per_s": 10.6, "log10_rate_once_there_per_s": 2.4, "log10_rate_at_1_bar_per_s": -1.9, "its_range_over_the_methods": [-2.8, -1.5], "free_energy_of_reaction_eV": 2.38}}}, "doubts": ["Some of these results are doubtful; see the notes after them."], "notes_on_the_results": {"doubts": ["The path's own end is only 0.12 eV under its top, so the way on to the products' lowest form may pass higher."]}}], "run_times": ["r²SCAN+rVV10 relaxation of the film alone, in VASP, 3 runs (108 atoms): 286 to 429 s each on 16 vCPUs (AMD EPYC, Intel Xeon).", "a search for the reaction's paths with the learned potential PET-MAD and D3(BJ), 3 runs (111 atoms): 4,252 to 5,457 s each on 8 vCPUs (AMD EPYC).", "r²SCAN+rVV10 search for the saddle and its two sides, in VASP, with the learned potential PET-MAD choosing the steps, 6 runs (111 atoms): 1,086 to 4,578 s each on 16 vCPUs (AMD EPYC, Intel Xeon).", "r²SCAN+rVV10 relaxation of the products, in VASP, with the learned potential PET-MAD choosing the steps, 6 runs (111 atoms): 168 to 315 s each on 16 vCPUs (AMD EPYC, Intel Xeon).", "r²SCAN+rVV10 relaxation of the film once the gas is taken out, in VASP, with the learned potential PET-MAD choosing the steps, 6 runs (108 atoms): 196 to 406 s each on 16 vCPUs (AMD EPYC, Intel Xeon).", "a search for the molecule's other poses with the learned potential PET-MAD and D3(BJ), 6 runs (111 atoms): 72 to 158 s each on 4 vCPUs (AMD EPYC).", "single points in r²SCAN+rVV10, then rev-vdW-DF2, then r²SCAN, then PBE0-D3(BJ), in VASP, 22 runs (3 to 111 atoms): 158 to 2,026 s each on 16 vCPUs (AMD EPYC, Intel Xeon).", "r²SCAN+rVV10 vibrations of the reacting atoms, by finite differences, in VASP, 24 runs (108 to 111 atoms): 580 to 2,349 s each on 16 vCPUs (AMD EPYC, Intel Xeon).", "r²SCAN+rVV10 single points with no spin, opposed spins and as a triplet, in VASP, 12 runs (111 atoms): 497 to 1,074 s each on 16 vCPUs (AMD EPYC, Intel Xeon).", "r²SCAN+rVV10 relaxation of the intact molecule, in VASP, with the learned potential PET-MAD choosing the steps (111 atoms): 539 s on 16 vCPUs (AMD EPYC).", "r²SCAN+rVV10 relaxation and vibrations of the free gas, in VASP (3 atoms): 507 s on 16 vCPUs (Intel Xeon)."]}